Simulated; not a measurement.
{"formula": "TiPt3", "space_group": "Pm-3m", "property": "surface energy and work function", "of": {"face": "(1 1 0)", "terminations": ["TiPt, with 2 Pt at 1.39 Å beneath it as cut", "2 Pt, with TiPt at 1.39 Å beneath it as cut"]}, "method": {"name": "r²SCAN on a slab", "program": "dft", "known_error": "In our r²SCAN tests, work functions were 0.2 eV too low on average and up to 0.7 (37 faces of 16 crystals), and five elements' mean surface energies within 21% of measurement; compounds' are untested."}, "notes": ["The surface stress is rough: in our test on one face of a metal, it went from 0.8 to 1.9 N/m with the mesh and the thickness.", "The cut breaks 27.6 Pt–Pt (2.77 Å) and 27.6 Ti–Pt (2.77 Å) bonds per nm², for the two new faces together.", "The slab's two sides differ, so its energy and stress are their means, and any pair of numbers is in the order of the terminations.", "The slab is bare and stoichiometric. A learned potential (PET-OMat) chose its cut and starting positions, from which r²SCAN relaxed it, with its middle held. A reconstruction may have been missed, and no other thickness was tried.", "The values leave out spin–orbit coupling."], "values": {"mean_surface_energy_J_per_m2": 2.38, "work_function_eV": [3.54, 4.99], "mean_tensile_surface_stress_averaged_over_directions_N_per_m": 1.2, "outer_atoms_move_out_from_slab_middle_A": [{"Ti": -0.23, "Pt": -0.17}, {"Pt": -0.09}]}, "structure": {"cell": {"a": 3.921}, "sites": [["Ti", "1a", 0, 0, 0], ["Pt", "3c", 0, 0.5, 0.5]], "relaxed_in": "r²SCAN", "starting_structure": "a measured one from the Crystallography Open Database", "slab": {"atoms": 24, "thickness_A": 16.6, "surface_cell": {"a": 3.92, "b": 5.54, "gamma": 90.0}}}, "measured": ["The measured work function is 5.02 eV, for the clean (111) face, by ultraviolet photoelectron spectroscopy, on a single crystal (Moors et al., AVS 56th International Symposium & Exhibition, 2009).", "A measured value depends on the face, and on how clean and flat the surface was."], "ground_state": {"method": "r²SCAN", "program": "dft", "energy_above_hull_meV_per_atom": 0, "magnetic_order": "none"}, "notes_on_the_results": {"notes": ["Another cut of this face gives 2.28 J/m².", "Another cut of this face gives 2.35 J/m²."]}, "run_times": {"this_property": ["The learned potential PET-OMat, first guess at the structure, which DFT may not use (4 atoms): 13 s on 4 vCPUs (AMD EPYC).", "The learned potential PET-OMat, screening and relaxations of candidate slabs, 3 runs (at most 112 atoms): from 26 s (1 face) to 72 s (8 faces) on 16 vCPUs (AMD EPYC), summing to 2.2 min.", "r²SCAN relaxation in a fixed cell, 6 runs (cell with vacuum): from 46 s (28 atoms, 49 k-points, 4 steps) to 5.2 min (48 atoms, 35 k-points, 4 steps) on 16 vCPUs, summing to 17 min.", "r²SCAN single point, 5 runs (cell with vacuum): from 17 s (28 atoms, 100 k-points) to 2.7 min (48 atoms, 70 k-points) on 16 vCPUs (AMD EPYC), summing to 7.6 min.", "r²SCAN single point, 6 runs: from 20 s (4 atoms, 3,332 k-points) to 2.2 min (16 atoms, 196 k-points, cell with vacuum) on 4 vCPUs (AMD EPYC), summing to 6.9 min.", "Together these used 7.5 vCPU-hours.", "These runs were for 6 cuts of its faces together."]}}